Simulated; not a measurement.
{"formula": "BiTaO4", "space_group": "Pnc2", "property": "relaxed structure and formation energy", "method": {"name": "r²SCAN", "program": "dft", "known_error": "On oxides and halides in our tests, it missed measured formation enthalpies by 0.07 eV per atom and volumes by 1% on average. Its competing phases and elements may have used any of our builds. Put on one zero, their energies agreed within 0.13 meV per atom in nine of ten, but about one magnetic run in fifty ended in another state."}, "notes": ["A learned potential took the relaxation's first steps, and DFT finished it. No distortion of lower symmetry was looked for, except any that an order of spins or orbitals brings, so the crystal may be unstable against one.", "The values with spin–orbit coupling rest on a further run, with no atom moved. All the others leave it out. In our tests on four compounds of Pb, formation energies lay 0.12 eV per atom below measured enthalpies on average without the coupling, and 0.03 below with it.", "The hull is built from a list of measured and predicted phases of these elements, in the same method. Most of those were relaxed by a learned potential and then loosely by DFT, which in a few left the potential's cell as it was.", "In our tests the cohesive energies of 22 transition metals missed by 0.4 eV per atom on average, and a compound carries its elements' errors in proportion.", "Without spin–orbit coupling, which lowers free atoms of Tl, Pb, Bi and Po, the cohesive energy is too high.", "A label such as O1 counts that element's sites, in the structure's order.", "The formation energy is relative to rhombohedral Bi, bcc Ta and O₂ molecules.", "With spin–orbit coupling a gap in r²SCAN is usually too narrow, so it needn't be nearer the real one than the gap without."], "values": {"formation_energy_eV_per_atom": -2.366, "energy_above_hull_meV_per_atom": 61, "cohesive_energy_eV_per_atom": 5.97, "band_gap_eV": 3.71, "gap_is_direct": false, "least_direct_gap_eV": 3.8, "density_g_per_cm3": 9.16, "volume_Å3_per_atom": 13.72, "magnetic_order": "none", "formation_energy_with_spin_orbit_eV_per_atom": -2.276, "band_gap_with_spin_orbit_eV": 3.19, "least_direct_gap_with_spin_orbit_eV": 3.25, "dimensions_of_bonding": 3, "is_polar": true, "nearest_neighbours_Å": {"Ta–O": 1.9, "Bi–O": 2.23}, "neighbours": {"Bi": "6 O (2 at 2.23, 2 at 2.37 and 2 at 2.45 Å)", "Ta": "6 O (2 at 1.90, 2 at 1.92 and 2 at 2.30 Å) [TaO₆ octahedron, uneven bonds, angles 77 to 104°]", "O1": "1 Ta at 1.92 Å and 2 Bi at 2.23 and 2.37 Å", "O2": "2 Ta at 1.90 and 2.30 Å and 1 Bi at 2.45 Å"}, "shortest_distances_of_other_pairs_Å": {"Bi–Ta": 3.54, "Bi–Bi": 3.9, "Ta–Ta": 3.9}, "lowest_mixture_of_other_formulas": [{"formula": "Bi4Ta2O11", "space_group": "P-1", "share_of_atoms": 0.654, "formation_energy_eV_per_atom": -2.099, "structure_is_from": "the Materials Project"}, {"formula": "BiTa7O19", "space_group": "P-6c2", "share_of_atoms": 0.346, "formation_energy_eV_per_atom": -2.953, "structure_is_from": "the Materials Project"}], "energy_above_that_mixture_meV_per_atom": 29}, "measured": ["Measured on TaBiO4 (P-1): band gap 3.06 eV (powder, UV-vis diffuse reflectance).", "Measured on BiTaO4 (P-1): band gap 2.77 eV (powder, UV-visible diffuse reflectance).", "Measured on BiTaO4 (phase not stated): density 9.149 g/cm³ (from XRD lattice parameters).", "Measured on TaBiO4 (Pnna): volume 13.72 Å³/atom (diffraction)."], "structure": {"cell": {"a": 5.431, "b": 5.301, "c": 5.718}, "sites": [["Bi", "2a", 0, 0, 0], ["Ta", "2b", 0.5, 0, 0.3983], ["O", "4c", 0.2023, 0.1644, 0.3031], ["O", "4c", 0.3573, 0.742, 0.1037]], "relaxed_in": "r²SCAN", "before_relaxation": {"source": "a calculated one from the Alexandria database", "space_group": "Pnc2", "cell": {"a": 5.498, "b": 5.292, "c": 5.848}, "sites": [["Bi", "2a", 0, 0, 0], ["Ta", "2b", 0.5, 0, 0.3911], ["O", "4c", 0.2029, 0.1686, 0.3], ["O", "4c", 0.3588, 0.744, 0.0943]]}}, "notes_on_the_results": {"notes": ["Through its 6 O, Bi shares edges with 2 Ta, and corners with 4 Bi (Bi–O–Bi 116°) and 4 Ta. Through its 6 O, Ta shares edges with 2 Bi, and corners with 4 Bi and 4 Ta (Ta–O–Ta 136°).", "The crystal lies 61 meV per atom above another structure of this formula, a measured one (COD 1532721) in space group Pnna. That structure has a formation energy of −2.427 eV per atom and 13.9 Å³ per atom, and is listed with 24 atoms in its primitive cell. On its own mesh of k-points, that structure's gap is 3.5 eV in r²SCAN.", "No moments survive from a start with parallel spins.", "The band gap is indirect, from a point near k = (0.28, 0.32, 0.5) to a point near k = (0.5, 0, 0.11). The least direct gap lies at the zone-boundary point k = (0.5, 0, 0). Here k is in the reciprocal axes of the conventional cell.", "Without spin–orbit coupling, a wide gap in r²SCAN of an oxide of Bi is typically within about 10% of the measured edge of absorption."]}, "run_times": {"relaxation_and_ground_state": ["The learned potential PET-MAD, first guess at the structure, which DFT may not use (12 atoms): 13 s on 4 vCPUs (Intel Xeon).", "r²SCAN single point, 3 runs (12 atoms): from 9 s (36 k-points) to 18 s (250 k-points) on 4 vCPUs (AMD EPYC), summing to 40 s.", "r²SCAN relaxation (12 atoms, 54 k-points, 7 steps): 16 s on 4 vCPUs (AMD EPYC).", "r²SCAN single point with band energies, 2 runs (12 atoms, 54 k-points): 14 s (bands at 31 k-points) and 16 s (bands at 94 k-points) on 4 vCPUs (AMD EPYC).", "r²SCAN+SOC single point with band energies, 2 runs (12 atoms, 36 k-points): 10 s (bands at 15 k-points) and 13 s (with a search for the band edges over many further k-points) on 16 vCPUs (AMD EPYC).", "Together these used 13 vCPU-minutes."]}}